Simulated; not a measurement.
{"formula": "Y2Ge3", "space_group": "Immm", "property": "surface energy and work function", "of": {"face": "(1 0 1)", "termination": "half a plane of Ge, with Y at 0.83 Å beneath it as cut"}, "method": {"name": "r²SCAN on a slab", "program": "dft"}, "notes": ["The cut leaves half of one plane on each side, and a face that ends in a whole plane can have very different values.", "The cut breaks 20.1 Y–Ge (3.06 Å) and 6.7 Ge–Ge (2.81 Å) bonds per nm², for the two new faces together.", "The slab is bare and stoichiometric. A learned potential (PET-OMat) chose its cut and starting positions, from which r²SCAN relaxed it."], "caution": "Some of these results are doubtful; see the notes after them.", "structure": {"cell": {"a": 4.062, "b": 6.418, "c": 8.362}, "sites": [["Y", "4i", 0, 0, 0.2732], ["Ge", "2b", 0, 0.5, 0.5], ["Ge", "4g", 0, 0.3022, 0]], "relaxed_in": "r²SCAN", "starting_structure": "a calculated one from the Alexandria database", "slab": {"atoms": 40, "thickness_A": 14.6, "surface_cell": {"a": 5.65, "b": 10.69, "gamma": 98.8}}}, "values": {"surface_energy_J_per_m2": null, "work_function_eV": null}, "ground_state": {"method": "r²SCAN", "program": "dft", "energy_above_hull_meV_per_atom": 25, "magnetic_order": "none"}, "notes_on_the_results": {"notes": ["More than 3.5 Å below the face, neighbouring atoms move 0.5 Å against each other as the slab relaxes, so it may no longer be a piece of this crystal. So its figures are unreliable, and none is given as a value.", "The remaining notes are on the crystal's structure and ground state.", "The crystal lies 25 meV per atom above another structure of this formula, one from our own calculations in space group Fmmm."], "on_the_method": {"known_error": "None applies, since it gives no value."}}, "run_times": {"this_property": ["The learned potential PET-OMat, first guess at the structure, which DFT may not use (5 atoms): 8 s on 4 vCPUs (AMD EPYC).", "The learned potential PET-OMat, screening and relaxations of candidate slabs, 3 runs (at most 112 atoms): from 46 s (1 face) to 5.9 min (12 faces) on 16 vCPUs (AMD EPYC), summing to 7.9 min.", "r²SCAN relaxation in a fixed cell, 4 runs (cell with vacuum): from 22 s (25 atoms, 45 k-points, 5 steps) to 2.2 min (40 atoms, 28 k-points, 8 steps) on 16 vCPUs (AMD EPYC), summing to 4.0 min.", "r²SCAN single point, 6 runs: from 30 s (25 atoms, 98 k-points, cell with vacuum) to 88 s (40 atoms, 60 k-points, cell with vacuum) on 16 vCPUs (AMD EPYC), summing to 4.8 min.", "r²SCAN single point, 2 runs (5 atoms): 33 s (1,800 k-points) and 37 s (2,058 k-points) on 4 vCPUs (AMD EPYC).", "Together these used 4.5 vCPU-hours.", "These runs were for 4 cuts of its faces together."]}}